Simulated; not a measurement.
{"formula": "Pt5InGa", "space_group": "P4/mmm", "property": "plasma frequency and Fermi velocity", "method": {"name": "r²SCAN", "program": "The DFT code and BoltzTraP2 26.3.1", "known_error": "In our tests on 28 metals, its plasma frequencies missed the measured ones by 13% in the median and were mostly too high, most of all in the magnets Fe and FeSn, at 1.7 and 2.6 times the measured."}, "notes": ["BoltzTraP2 interpolated the bands from 2754 irreducible k-points. The sums over the Fermi surface are at 300 K, without spin–orbit coupling. The plasma frequency is Drude's, unscreened. All electrons are taken to have one mean free path λ, which isn't calculated. Correlations that make electrons heavier are left out."], "values": {"plasma_frequency_eV": 5.37, "rms_fermi_velocity_1e5_m_per_s": 5.38, "resistivity_times_mean_free_path_1e-16_ohm_m2": 10.6, "lowest_plasma_frequency_eV": 4.68, "highest_plasma_frequency_eV": 5.68, "resistivity_times_mean_free_path_along_best_axis_1e-16_ohm_m2": 10.0, "resistivity_times_mean_free_path_along_worst_axis_1e-16_ohm_m2": 12.0}, "structure": {"cell": {"a": 3.981, "c": 7.238}, "sites": [["Pt", "1a", 0, 0, 0], ["Pt", "4i", 0, 0.5, 0.2835], ["In", "1c", 0.5, 0.5, 0], ["Ga", "1b", 0, 0, 0.5]], "relaxed_in": "r²SCAN", "starting_structure": "a calculated one from the Alexandria database"}, "ground_state": {"method": "r²SCAN", "program": "dft", "energy_above_hull_meV_per_atom": 66, "magnetic_order": "none"}, "notes_on_the_results": {"notes": ["The plasma frequency is 5.68 eV in the ab plane and 4.68 along c, with a root mean square of 5.37. On their own k-mesh, these sums have 0.62 states per eV and atom at the Fermi level.", "The resistivity times λ is 10.0 × 10⁻¹⁶ Ω m² in the ab plane and 12.0 along c, with a harmonic mean of 10.6."]}, "run_times": {"this_property": ["r²SCAN single point with band energies, 2 runs (7 atoms, 384 k-points): 12 s (bands at 75 k-points) and 15 s (bands at 175 k-points) on 4 vCPUs (AMD EPYC).", "r²SCAN single point with band energies, 8 runs (7 atoms, 384 k-points): from 7 s (bands at 405 k-points) to 27 s (bands at 1,377 k-points) on 16 vCPUs (AMD EPYC), summing to 1.7 min.", "BoltzTraP2, band interpolation and Boltzmann transport, 5 runs (7 atoms, 6 bands): from 9 s (75 irreducible k-points) to 68 s (2,754 irreducible k-points) on 4 vCPUs (AMD EPYC), summing to 1.9 min.", "Together these used 36 vCPU-minutes."]}}